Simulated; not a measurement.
{"formula": "Rb2LiInF6", "space_group": "Fm-3m", "property": "spin–orbit splittings at the band edges", "method": {"name": "r²SCAN with spin–orbit coupling", "program": "dft", "known_error": "In our tests on 11 semiconductors with no atom heavier than tellurium, r²SCAN's split-off energies were typically 5% under the measured ones (in Carrier and Wei, arXiv:cond-mat/0403409), while its gaps are usually too narrow, and its spin splittings have had only one test against measurement (Sakano et al., arXiv:1205.3005)."}, "notes": ["The bands, and so the gap, were made self-consistent with spin–orbit coupling, with no atom moved.", "The crystal has an inversion, which with time reversal keeps every level twofold, so no band's spins are split.", "The remaining notes are on the crystal's structure and ground state.", "The gap of a halide in r²SCAN is typically 25 to 35% too narrow, by our tests."], "structure": {"cell": {"a": 8.382}, "sites": [["Rb", "8c", 0.25, 0.25, 0.25], ["Li", "4a", 0, 0, 0], ["In", "4b", 0.5, 0.5, 0.5], ["F", "24e", 0.2512, 0, 0]], "relaxed_in": "r²SCAN", "starting_structure": "a calculated one from the Materials Project"}, "values": {"r²SCAN_gap_without_the_coupling_eV": 6.51, "r²SCAN_gap_with_the_coupling_eV": 6.49, "valence_top_at": "Γ", "conduction_bottom_at": "Γ", "valence_spin_splitting_meV": 0, "valence_spin_splitting_coefficient_α_eV_Å": 0, "conduction_spin_splitting_meV": 0, "conduction_spin_splitting_coefficient_α_eV_Å": 0}, "ground_state": {"method": "r²SCAN", "program": "dft", "energy_above_hull_meV_per_atom": 0, "magnetic_order": "none"}, "notes_on_the_results": {"notes": ["Without the coupling, the valence edge at Γ is a threefold level. With it, the second pair of levels there lies under 1 meV lower than the first, and the third 35 meV lower. The closest fit to one threefold level has a split-off energy of 35 meV. That doesn't count as a value, since without the coupling another level lies only 54 meV beyond it, and may be among those pairs.", "Without the coupling, the conduction edge isn't a threefold level that lies clear of the other bands, so it gets no split-off energy."]}, "run_times": {"this_property": ["r²SCAN+SOC single point with band energies (10 atoms, 4×4×4 k-mesh, with a search for the band edges over many further k-points): 4 s on 16 vCPUs (AMD EPYC)."]}}